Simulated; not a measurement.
{"formula": "YSc5N6", "space_group": "C2/m", "property": "point defect", "of": {"defect": "Y on Sc's site", "site": ["Sc", "4g", 0, 0.3337, 0]}, "method": {"name": "HSE06 supercell at one k-point, with the atoms held where r²SCAN left them after a search in PBEsol, and corrected for its size", "program": "VASP 6.6.1, with our DFT code for the band gap and the permittivities, and pydefect 0.10.1 for the correction"}, "notes": ["VASP then ran HSE06 on one of the defect's structures and on the perfect cell, with the atoms held. Those are the states that were stable in r²SCAN or might become so, and the hybrid hasn't tested any other charge. The valence-band top is the perfect cell's highest level, moved by r²SCAN's step from its k-point to the true top, and the gap of 1.0 eV is HSE06's by our DFT code.", "An electron that might trap itself beside it wasn't sought. Only the nearest neighbours are listed, so longer bonds may be left out."], "caution": "The crystal's structure or ground state is in some doubt; see the notes after the results.", "structure": {"cell": {"a": 5.6, "b": 9.701, "c": 5.595, "beta": 109.46}, "sites": [["Y", "2a", 0, 0, 0], ["Sc", "2d", 0, 0.5, 0.5], ["Sc", "4g", 0, 0.3337, 0], ["Sc", "4h", 0, 0.1689, 0.5], ["N", "4i", 0.2582, 0, 0.7446], ["N", "8j", 0.2434, 0.3284, 0.7453]], "relaxed_in": "r²SCAN", "starting_structure": "a calculated one from the Alexandria database"}, "values": {"host_band_gap_eV": 0.95, "stable_charges": [0], "transition_levels": []}, "ground_state": {"method": "r²SCAN", "program": "our DFT code", "energy_above_hull_meV_per_atom": 39, "magnetic_order": "none"}, "notes_on_the_results": {"notes": ["Charges from +2 to −2 were calculated, in a supercell of 72 atoms whose images lie 9.7 Å apart. There, at one mean-value k-point, away from Γ, VASP relaxed 18 defect structures with PBEsol, and then, with r²SCAN, the best at each charge that the defect held. A relaxation stops, often at its first step in the second functional, once it is predicted to gain under 4 meV more in the first or 8 meV in the second, and that gain is counted. One that runs out of steps may have up to 50 meV left. The size correction (after Kumagai and Oba) uses a static permittivity of 61 to 68 by axis. Of three sites it is on the one that is lowest at a charge of 0, by 0.07 and 0.07 eV in PBEsol. Its other charges were started only there, and on another site its levels may differ.", "The defect is neutral at every Fermi level, with no level found in the gap. No positive state was found to be stable in the gap. No negative state was found to be stable in the gap.", "Counting from the valence-band top, the study from r²SCAN's energies, in the same gap, has no level in the gap.", "At a charge of 0, it has 6 N at 2.35 Å, where Sc had 6 N at 2.28 Å.", "The remaining notes are on the crystal's structure and ground state.", "In r²SCAN, a gap as narrow as this crystal's is often half the real one, or less."], "on_the_method": {"known_error": "This sort of defect wasn't checked systematically, but donors' levels deeper than 0.1 eV were 0.3 eV from measured ones on average, and anion vacancies' 0.5 eV."}}, "run_times": {"this_property": ["Our DFT code, r²SCAN single point (12 atoms, 4×4×4 k-mesh): 7 s on 4 vCPUs (Intel Xeon 6975P-C).", "Our DFT code, HSE06 single point with band energies (12 atoms, 5×5×5 k-mesh, bands at 2 k-points): 1.9 min on 16 vCPUs (Intel Xeon).", "Our DFT code, r²SCAN single point with band energies (12 atoms, 135 k-points, bands at 4 k-points): 12 s on 4 vCPUs (Intel Xeon 6975P-C).", "Our DFT code, r²SCAN DFPT Γ-point phonons, permittivity and Born charges with their ground state (12 atoms, 180 k-points, 8×8×8 k-mesh for the density and further k-points of its own for the field's response): 1.9 min on 16 vCPUs (AMD EPYC).", "pydefect, finite-size charge corrections, 14 runs: 2 to 4 s each on 4 vCPUs (AMD EPYC), summing to 37 s.", "Its runs, timed or not, include those on the perfect crystal, and the semilocal search for the defect's structures."]}}